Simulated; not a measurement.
{"formula": "V4Ga3Al2", "space_group": "C2/m", "property": "magnetic moments under pressure", "method": {"name": "r²SCAN, from cells of slightly less and more volume with the shape and atoms relaxed, at 0 K", "program": "dft", "known_error": "In our tests of r²SCAN on three strongly magnetic metals, the net moment's fall with pressure was within 12% of the measured one in two of them, but three times too small in YFe₂, and in 29 crystals whose d ln m/d ln V was 1 or more, another meta-GGA found no magnetic order in half, and typically differed by a factor of two in the rest."}, "notes": ["r²SCAN can give V, Cr or Mn moments that are too large, or that the real metal lacks, and may then make it far too soft. In one test, on ten metals in which a third or more of the atoms were of those elements and had at least 1 μB, three bulk moduli were 24 to 43% below the measured ones, and the rest within 18%.", "The remaining notes are on the crystal's structure and ground state.", "r²SCAN's large moments on V made several metals' volumes over 5% too large in our tests."], "caution": "The crystal's structure or ground state is in some doubt; see the notes after the results.", "structure": {"cell": {"a": 9.19, "b": 3.433, "c": 8.661, "beta": 107.4}, "sites": [["V", "4i", 0.0006, 0, 0.6777], ["V", "4i", 0.3335, 0, 0.1154], ["Ga", "2a", 0, 0, 0], ["Ga", "4i", 0.341, 0, 0.4468], ["Al", "4i", 0.3325, 0, 0.7786]], "relaxed_in": "r²SCAN", "starting_structure": "a calculated one from the Alexandria database"}, "values": {"log_moment_slope_with_log_volume": 2.83, "hydrostatic_bulk_modulus_GPa": 111}, "ground_state": {"method": "r²SCAN", "program": "dft", "energy_above_hull_meV_per_atom": 77, "magnetic_order": "antiferromagnetic"}, "notes_on_the_results": {"notes": ["With 2% less and more volume (steps of 0.02 in ln V), and the shape and atoms relaxed, in the same magnetic order, the pressure changes by +2.33 and −2.12 GPa, which is a bulk modulus of 111 GPa. Each 1% of volume changes a by 0.26%, b by 0.32% and c by 0.38%, and the angles too.", "The integral of the spin density's size, which is 0.84 μB per atom, changes by −5.79% when squeezed and by +5.53% when stretched, so d ln m/d ln V is 2.83.", "The remaining notes are on the crystal's structure and ground state.", "Only some starts reach its moments, and DFT often gives such a metal moments that the real one lacks, so this one's may not be real."]}, "run_times": {"this_property": ["r²SCAN relaxation in a fixed cell, 7 runs (18 atoms, 400 k-points, spin-polarised): from 54 s (3 steps) to 2.1 min (4 steps) on 16 vCPUs (Intel Xeon), summing to 12 min."]}}